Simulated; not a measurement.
{"formula": "Y2Rh5B4", "space_group": "Fmmm", "property": "relaxed structure and formation energy", "method": {"name": "r²SCAN", "program": "dft", "known_error": "On alloys and other crystals with few anions or none in our tests, it missed measured formation enthalpies by 0.05 eV per atom and volumes by 1.5% on average. Its competing phases and elements may have used any of our builds. Put on one zero, their energies agreed within 0.13 meV per atom in nine of ten, but about one magnetic run in fifty ended in another state."}, "notes": ["A learned potential took the relaxation's first steps, and DFT finished it. No distortion of lower symmetry was looked for, except any that an order of spins or orbitals brings, so the crystal may be unstable against one.", "The hull is built from a list of measured and predicted phases of these elements, in the same method. Most of those were relaxed by a learned potential and then loosely by DFT, which in a few left the potential's cell as it was.", "In our tests the cohesive energies of 22 transition metals missed by 0.4 eV per atom on average, and a compound carries its elements' errors in proportion.", "The states at the Fermi level are averaged over about 0.1 eV.", "A label such as Rh1 counts that element's sites, in the structure's order.", "The formation energy is relative to hcp Y (ferromagnetic in r²SCAN, unlike the real metal; the moments lower that metal by about 40 meV per Y atom), fcc Rh and α-rhombohedral B.", "Our list of phases has no other structure of this formula, so none was compared."], "structure": {"cell": {"a": 5.428, "b": 9.681, "c": 11.293}, "sites": [["Y", "8i", 0, 0, 0.3576], ["Rh", "4a", 0, 0, 0], ["Rh", "8e", 0.25, 0.25, 0], ["Rh", "8f", 0.25, 0.25, 0.25], ["B", "16m", 0, 0.1562, 0.1328]], "relaxed_in": "r²SCAN", "before_relaxation": {"source": "a calculated one from the Open Quantum Materials Database", "space_group": "Fmmm", "cell": {"a": 5.459, "b": 9.754, "c": 11.342}, "sites": [["Y", "8i", 0, 0, 0.3566], ["Rh", "4a", 0, 0, 0], ["Rh", "8e", 0.25, 0.25, 0], ["Rh", "8f", 0.25, 0.25, 0.25], ["B", "16m", 0, 0.1554, 0.1331]]}}, "values": {"formation_energy_eV_per_atom": -0.79, "energy_above_hull_meV_per_atom": 0, "cohesive_energy_eV_per_atom": 6.26, "band_gap_eV": 0.0, "states_at_fermi_level_per_eV_per_atom": 0.34, "unenhanced_sommerfeld_coefficient_mJ_per_K2_per_mol_of_atoms": 0.79, "density_g_per_cm3": 8.23, "volume_Å3_per_atom": 13.49, "magnetic_order": "none", "dimensions_of_bonding": 3, "is_polar": false, "nearest_neighbours_Å": {"Rh–B": 2.1, "Y–B": 2.95}, "neighbours": {"Y": "8 B (2 at 2.95, 4 at 3.11 and 2 at 3.33 Å), 10 Rh (4 at 3.03, 2 at 3.15 and 4 at 3.21 Å) and 3 Y (1 at 3.22 and 2 at 3.64 Å)", "Rh1": "4 B at 2.13 Å, 4 Rh at 2.77 Å and 4 Y at 3.15 Å", "Rh2": "4 B at 2.22 Å, 6 Rh (2 at 2.71, 2 at 2.77 and 2 at 2.82 Å) and 4 Y at 3.21 Å", "Rh3": "4 B at 2.10 Å, 4 Rh (2 at 2.71 and 2 at 2.82 Å) and 4 Y at 3.03 Å", "B": "5 Rh (2 at 2.10, 1 at 2.13 and 2 at 2.22 Å) and 3 Y (1 at 2.95 and 2 at 3.11 Å)"}, "lowest_mixture_of_other_formulas": [{"formula": "Y3Rh8B6", "space_group": "Fmmm", "share_of_atoms": 0.927, "formation_energy_eV_per_atom": -0.787, "structure_is_from": "our own calculations"}, {"formula": "YRhB2", "space_group": "Pnma", "share_of_atoms": 0.073, "formation_energy_eV_per_atom": -0.776, "structure_is_from": "our own calculations"}], "energy_above_that_mixture_meV_per_atom": -4}, "notes_on_the_results": {"notes": ["The relaxed crystal is itself among the listed phases, one built by analogy with a form of La₂Rh₅B₄.", "No lower state came from starting with parallel spins."]}, "run_times": {"relaxation_and_ground_state": ["The learned potential PET-MAD, first guess at the structure, which DFT may not use (11 atoms): 14 s on 4 vCPUs (AMD EPYC).", "r²SCAN single point, 4 runs (11 atoms): from 9 s (240 k-points, light settings) to 16 s (240 k-points, spin-polarised, light settings) on 4 vCPUs (AMD EPYC), summing to 53 s.", "r²SCAN single point (11 atoms, 9×9×9 k-mesh): 8 s on 16 vCPUs (AMD EPYC).", "r²SCAN relaxation (11 atoms, 256 k-points, 5 steps): 9 s on 16 vCPUs (AMD EPYC).", "r²SCAN single point with band energies (11 atoms, 320 k-points, bands at 258 k-points): 10 s on 16 vCPUs (AMD EPYC).", "Together these used 12 vCPU-minutes."]}}